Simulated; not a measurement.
{"formula": "Cs3Al2F9", "space_group": "P6_3/mmc", "property": "dielectric response", "method": {"name": "r²SCAN perturbation theory, at 0 K", "program": "dft", "known_error": "In our tests against measurements, in r²SCAN, electronic permittivities of main-group and closed-shell compounds were typically 4% too high (65 crystals), and static ones under 20 were 4% off (85, mostly measured at room temperature)."}, "notes": ["The indices and the reflectance, at normal incidence, hold well below the gap and above the vibrations, and the polarisability is by Clausius and Mossotti's relation. A single permittivity is a mean over directions, and the single index and the reflectance follow from the mean electronic permittivity. The principal indices are listed lowest first, and the birefringence is their spread.", "Tensors have x along a and y in the plane of a and b, and a Born tensor is that of the atom at its site's listed position, with a row for each direction of the field. An element's sites are numbered in the structure's order.", "The listed frequencies are harmonic, at Γ and transverse, with each degenerate set given once. Stability away from Γ wasn't calculated.", "The remaining notes are on the crystal's structure and ground state.", "The gap of a halide in r²SCAN is typically 25 to 35% too narrow, by our tests."], "values": {"static_permittivity": 6.31, "electronic_permittivity": 2.11, "ionic_permittivity": 4.2, "refractive_index": 1.45, "principal_refractive_indices": [1.445, 1.456, 1.456], "birefringence": 0.011, "reflectance_below_the_gap": 0.034, "electronic_polarisability_Å3_per_formula_unit": 15.8, "static_permittivity_tensor": [[5.93, 0, 0], [0, 5.93, 0], [0, 0, 7.06]], "electronic_permittivity_tensor": [[2.12, 0, 0], [0, 2.12, 0], [0, 0, 2.09]], "born_charges_e": [{"site": "Cs1", "mean": 1.34, "tensor": [[1.35, 0, 0], [0, 1.35, 0], [0, 0, 1.33]]}, {"site": "Cs2", "mean": 1.34, "tensor": [[1.39, 0, 0], [0, 1.39, 0], [0, 0, 1.24]]}, {"site": "Al", "mean": 2.76, "tensor": [[2.71, 0, 0], [0, 2.71, 0], [0, 0, 2.85]]}, {"site": "F1", "mean": -1.05, "tensor": [[-0.93, 0, 0], [0, -1.07, 0], [0, 0, -1.16]]}, {"site": "F2", "mean": -1.06, "tensor": [[-0.98, 0, 0], [0, -1.21, 0.17], [0, 0.18, -1.01]]}], "infrared_active_frequencies_cm-1": [63, 67, 92, 107, 173, 260, 310, 373, 399, 446, 589, 658], "permittivity_that_each_adds": [0.97, 0.67, 0.29, 1.43, 0.05, 0.01, 0.16, 0.11, 0.02, 0.16, 0.07, 0.26], "other_optical_frequencies_cm-1": [37, 41, 49, 53, 57, 63, 64, 73, 89, 95, 102, 104, 106, 107, 134, 139, 168, 203, 203, 219, 220, 235, 247, 253, 255, 258, 345, 365, 366, 373, 399, 412, 424, 493, 520, 521, 627, 630, 631, 653, 675, 678], "highest_polar_longitudinal_frequency_cm-1": 720}, "structure": {"cell": {"a": 6.252, "c": 14.503}, "sites": [["Cs", "2c", "1/3", "2/3", 0.25], ["Cs", "4f", "1/3", "2/3", 0.5645], ["Al", "4e", 0, 0, 0.1562], ["F", "6h", 0.874, 0.748, 0.25], ["F", "12k", 0.1415, 0.283, 0.0992]], "relaxed_in": "r²SCAN", "starting_structure": "a measured one from the Crystallography Open Database"}, "ground_state": {"method": "r²SCAN", "program": "dft", "energy_above_hull_meV_per_atom": 0, "magnetic_order": "none"}, "notes_on_the_results": {"notes": ["Of the 4.20 that the ions add to the mean permittivity, 1.43 comes from the vibration at 107 cm⁻¹ (kinetic energy 45% Cs, 44% F and 11% Al), 0.97 from that at 63 cm⁻¹ (71% Cs and 23% F) and 0.67 from that at 67 cm⁻¹ (90% Cs). The polar vibrations' mean frequency, weighted by what each adds and taken over inverse squares, is 86 cm⁻¹.", "The lowest optical vibration's kinetic energy is 59% Cs and 31% F, and the highest one's 52% Al and 47% F.", "The structure's symmetry forbids piezoelectricity."]}, "run_times": {"this_property": ["r²SCAN DFPT Γ-point phonons, permittivity and Born charges with their ground state (28 atoms, 32 k-points, further k-points of its own for the field's response): 80 s on 16 vCPUs (Intel Xeon)."]}}